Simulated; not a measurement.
{"formula": "BaBiSbO6", "space_group": "P-31c", "property": "point defect", "of": {"defect": "N on O's site"}, "method": {"name": "DD-RSH-CAM supercell at one k-point, with the atoms held where r²SCAN left them after a search in PBEsol, and corrected for its size", "program": "Our DFT code for the hybrid's energies, with VASP 6.6.1 for the search and the defect's orbitals, our DFT code for the band gap and the permittivities, and pydefect 0.10.1 for the correction", "known_error": "Four deep acceptors' levels were 0.4 to 1.2 eV deeper than measured. Those checks against measurement, and any on this hybrid's levels in the notes, took its energies from VASP, and weren't repeated with our DFT code's, which are used here."}, "notes": ["Charges from +3 to −1 were calculated, in a supercell of 54 atoms whose images lie 9.5 Å apart. There, at one mean-value k-point, away from Γ, VASP relaxed 18 defect structures with PBEsol, and then, with r²SCAN, the best at each charge that the defect held. A relaxation stops, often at its first step in the second functional, once it is predicted to gain under 4 meV more in the first or 8 meV in the second, and that gain is counted. One that runs out of steps may have up to 50 meV left. The size correction (after Kumagai and Oba) uses a static permittivity of 8.1 to 11.6 by axis.", "The remaining notes are on the crystal's structure and ground state.", "The gap in r²SCAN is typically 20 to 30% too narrow, by our tests."], "caution": "Some of these results are doubtful; see the notes after them.", "structure": {"cell": {"a": 5.469, "c": 11.574}, "sites": [["Ba", "2b", 0, 0, 0], ["Bi", "2c", "1/3", "2/3", 0.25], ["Sb", "2d", "2/3", "1/3", 0.25], ["O", "12i", 0.0149, 0.39, 0.6507]], "relaxed_in": "r²SCAN", "starting_structure": "a calculated one from the Alexandria database"}, "values": {"host_band_gap_eV": 4.94, "stable_charges": null, "transition_levels": [{"charges": "+3/+2", "above_valence_band_eV": null, "below_conduction_band_eV": null}, {"charges": "+2/+1", "above_valence_band_eV": null, "below_conduction_band_eV": null}, {"charges": "+1/-1", "above_valence_band_eV": 3.41, "below_conduction_band_eV": 1.53}]}, "ground_state": {"method": "r²SCAN", "program": "our DFT code", "energy_above_hull_meV_per_atom": 3, "magnetic_order": "none"}, "notes_on_the_results": {"notes": ["VASP then ran DD-RSH-CAM on five of the defect's structures and on the perfect cell, with the atoms held. Those are the states that were stable in r²SCAN or might become so, and the hybrid hasn't tested any other charge. The valence-band top is the perfect cell's highest level, moved by r²SCAN's step from its k-point to the true top, and the gap of 4.9 eV is DD-RSH-CAM's by our DFT code. These values leave out spin–orbit coupling, which widens the ground state's gap by 0.03 eV. DD-RSH-CAM's share of exact exchange falls from 100% at short range to 28% at long range, which is the inverse of the crystal's electronic permittivity, and is half way between at 0.4 Å. Our DFT code then ran each of VASP's DD-RSH-CAM supercells again, with its own PAW files, starting from VASP's spins, and sought no other spin. The hybrid's energies and forces, the potentials for its size corrections and the perfect cell's levels are all our DFT code's. VASP's runs give only the shapes and heights of the defect's orbitals, which decide whether a state counts, and the atoms' shares of the spin.", "The level (+1/−1) lies 3.41 eV above the valence-band top and 1.53 eV below the conduction-band bottom. It takes more than one electron at once, but there the charge 0 lies 0.09 eV higher, so near that a negative U isn't shown.", "At a charge of −1, it has 2 O at 1.22 to 1.29 Å, where O had 1 Sb at 2.00 Å, 1 Bi at 2.11 Å and 1 Ba at 2.72 Å (of which 1 Ba is now 5.43 Å away, 1 Bi is now 2.78 Å away and 1 Sb is now 2.83 Å away), and lies 2.9 Å off the site, and one O atom has moved 1.8 Å away from the defect's site. At a charge of +1, with two unpaired electrons and 69% of the atoms' spin on one O and one N, it has 1 O at 1.19 Å, where O had 1 Sb at 2.00 Å, 1 Bi at 2.11 Å and 1 Ba at 2.72 Å (of which 1 Ba is now 5.65 Å away, 1 Bi is now 2.70 Å away and 1 Sb is now 2.36 Å away), and lies 3.0 Å off the site, and one O atom has moved 1.7 Å away from the defect's site. At a charge of +2, with one unpaired electron and 77% of the atoms' spin on one N and one O, it has 1 O at 1.15 Å, where O had 1 Sb at 2.00 Å, 1 Bi at 2.11 Å and 1 Ba at 2.72 Å (of which 1 Ba is now 5.60 Å away, 1 Bi is now 2.66 Å away and 1 Sb is now 2.49 Å away), and lies 3.0 Å off the site, and one O atom has moved 1.6 Å away from the defect's site. At a charge of +3, it has 1 O at 1.13 Å, where O had 1 Sb at 2.00 Å, 1 Bi at 2.11 Å and 1 Ba at 2.72 Å (of which 1 Ba is now 5.74 Å away, 1 Bi is now 2.68 Å away and 1 Sb is now 2.59 Å away), and lies 3.0 Å off the site, and one O atom has moved 1.6 Å away from the defect's site.", "At a charge of +3, DD-RSH-CAM leaves a force of 6.6 eV/Å, net of any in the perfect cell, on an atom, so that state might gain up to some tenths of an eV by relaxing.", "No charge more positive than +3 was calculated, though it may reach one, so a level may be missing. Each charge's spin was chosen at a k-point that splits degenerate levels, and in PBEsol unless another came close there, so a higher one may be the true one. At a charge of −1, +1, +2 and +3 it has moved so far that it is really an interstitial beside a vacancy. Only the nearest neighbours are listed, so longer bonds may be left out.", "In the study in r²SCAN, the last hole at a charge of +3 is bound hardly more deeply, if at all, than one that traps itself in the perfect crystal, which gains 0.76 eV with its self-interaction avoided. So it may belong or pass to the host, and that charge may not be stable. In our tests on nine oxides of Zn, Cd or main-group metals, DD-RSH-CAM's gap was always wider than the measured one, by 0.7 eV on average. So this gap may be too wide, and levels may lie nearer one edge or both than is given.", "With two or more holes, this defect may have a lower structure than the search found, since the atoms around it can then bond or move in more ways than were tried. So the values that this is likeliest to change aren't given, and the others are for the structures that were found."]}, "run_times": {"this_property": ["Our DFT code, r²SCAN DFPT permittivity and Born charges with their ground state (18 atoms, 75 k-points, further k-points of its own for the field's response): 16 s on 16 vCPUs (AMD EPYC).", "Our DFT code, RPA@r²SCAN dielectric matrix at one q-point with its ground state (18 atoms, 4 k-points, 1,251 empty bands, 150 eV screening cutoff): 27 s on 16 vCPUs (AMD EPYC).", "Our DFT code, DD-RSH-CAM single point (18 atoms, 48 k-points): 47 s on 16 vCPUs (AMD EPYC).", "Our DFT code, DD-RSH-CAM's screened stand-in single point with band energies (18 atoms, 48 k-points, bands at 1 k-point): 82 s on 16 vCPUs (AMD EPYC).", "Our DFT code, r²SCAN single point (18 atoms, 48 k-points): 9 s on 4 vCPUs (AMD EPYC).", "Our DFT code, HSE06 single point with band energies (18 atoms, 48 k-points, bands at 1 k-point): 61 s on 16 vCPUs (AMD EPYC).", "Our DFT code, r²SCAN single point with band energies (18 atoms, 75 k-points, bands at 4 k-points): 12 s on 4 vCPUs (AMD EPYC).", "Our DFT code, r²SCAN DFPT Γ-point phonons, permittivity and Born charges with their ground state (18 atoms, 75 k-points, further k-points of its own for the field's response): 55 s on 16 vCPUs (AMD EPYC).", "pydefect, finite-size charge corrections, 27 runs: 1 to 3 s each on 4 vCPUs, summing to 63 s.", "Our DFT code, DD-RSH-CAM single point of a supercell, 6 runs (54 atoms, 1 k-point): from 2.1 min to 22 min (spin-polarised) on 4 vCPUs (Intel Xeon), summing to 63 min.", "Its runs, timed or not, include those on the perfect crystal, and the semilocal search for the defect's structures."]}}